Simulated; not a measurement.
{"formula": "AlVAsO6", "space_group": "P4_2nm", "property": "relaxed structure and formation energy", "method": {"name": "r²SCAN+U (U = 1 eV on V)", "program": "dft", "known_error": "On oxides and halides with a U in our tests, it missed measured formation enthalpies by 0.03 eV per atom and volumes by 1% on average. Its competing phases and elements may have used any of our builds. Put on one zero, their energies agreed within 0.13 meV per atom in nine of ten, but about one magnetic run in fifty ended in another state."}, "notes": ["A learned potential took the relaxation's first steps, and DFT finished it. No distortion of lower symmetry was looked for, except any that an order of spins or orbitals brings, so the crystal may be unstable against one.", "The hull is built from a list of measured and predicted phases of these elements, in the same method. Most of those were relaxed by a learned potential and then loosely by DFT, which in a few left the potential's cell as it was.", "The energies of the metals with a U, and of O₂, F₂ and Cl₂, each have a shift that is fitted to measured formation enthalpies.", "A label such as O1 counts that element's sites, in the structure's order.", "The formation energy is relative to fcc Al, V's fitted energy, black As (not its usual form) and O₂'s fitted energy.", "Our list of phases has no other structure of this formula, so none was compared.", "In our tests on six oxides and oxyhalides of Ti or V with one d electron, the gap in r²SCAN with a U was 0.1 to 0.7 eV too narrow in three, but about 0.8 too wide in the three whose measured gaps are only 0.1 to 0.2 eV.", "r²SCAN+U can choose the wrong magnetic order, or give one to a crystal that really has none.", "A U can give moments to a compound with one d electron that really has none, as it does the metal SrVO₃, and VO₂, whose ions really pair."], "caution": "Some of these results are doubtful; see the notes after them.", "values": {"formation_energy_eV_per_atom": -2.345, "energy_above_hull_meV_per_atom": 0, "band_gap_eV": 1.72, "gap_is_direct": false, "least_direct_gap_eV": 1.81, "density_g_per_cm3": 4.98, "volume_Å3_per_atom": 9.22, "magnetic_order": "antiferromagnetic", "kind_of_order_is_decided_in_this_method": true, "net_moment_μB_per_formula_unit": 0.0, "dimensions_of_bonding": 3, "is_polar": true, "nearest_neighbours_Å": {"As–O": 1.83, "Al–O": 1.88, "V–O": 1.91}, "neighbours": {"Al": "6 O (2 at 1.88, 2 at 1.90 and 2 at 1.91 Å) [AlO₆ octahedron, angles 77 to 100°]", "V": "6 O (2 at 1.91, 2 at 1.92 and 2 at 1.93 Å) [VO₆ octahedron, angles 78 to 101°]", "As": "6 O (2 at 1.83 and 4 at 1.84 Å) [AsO₆ octahedron, angles 81 to 99°]", "O1": "1 As at 1.84 Å, 1 Al at 1.91 Å and 1 V at 1.91 Å", "O2": "1 As at 1.83 Å, 1 Al at 1.90 Å and 1 V at 1.92 Å", "O3": "1 As at 1.84 Å, 1 Al at 1.88 Å and 1 V at 1.93 Å"}, "shortest_distances_of_other_pairs_Å": {"Al–V": 2.86}, "lowest_mixture_of_other_formulas": [{"formula": "AlAsO4", "space_group": "P3_121", "share_of_atoms": 0.444, "formation_energy_eV_per_atom": -2.274, "structure_is_from": "the Materials Project"}, {"formula": "V2O2(AsO4)", "space_group": "P2_12_12_1", "share_of_atoms": 0.333, "formation_energy_eV_per_atom": -2.12, "structure_is_from": "the Materials Project"}, {"formula": "AlVO4", "space_group": "P-1", "share_of_atoms": 0.222, "formation_energy_eV_per_atom": -2.788, "structure_is_from": "the Materials Project"}], "energy_above_that_mixture_meV_per_atom": -9}, "structure": {"cell": {"a": 4.384, "c": 8.632}, "sites": [["Al", "2a", 0, 0, 0], ["V", "2a", 0, 0, 0.3319], ["As", "2a", 0, 0, 0.665], ["O", "4c", 0.1916, 0.1916, 0.8274], ["O", "4c", 0.1938, 0.1938, 0.5048], ["O", "4c", 0.2029, 0.2029, 0.1622]], "relaxed_in": "r²SCAN+U (U = 1 eV on V)", "before_relaxation": {"source": "a calculated one from the Alexandria database", "space_group": "P4_2nm", "cell": {"a": 4.45, "c": 8.754}, "sites": [["Al", "2a", 0, 0, 0], ["V", "2a", 0, 0, 0.3318], ["As", "2a", 0, 0, 0.6653], ["O", "4c", 0.1903, 0.1903, 0.8287], ["O", "4c", 0.1941, 0.1941, 0.5048], ["O", "4c", 0.2014, 0.2014, 0.1617]]}}, "notes_on_the_results": {"notes": ["Through its 6 O, Al shares edges with 1 V and 1 As, and corners with 4 V and 4 As. Through its 6 O, V shares edges with 1 Al and 1 As, and corners with 4 Al and 4 As. Through its 6 O, As shares edges with 1 Al and 1 V, and corners with 4 Al and 4 V.", "The relaxed crystal is itself among the listed phases, one from Alexandria.", "Occupations of the d shells' natural orbitals, out of 1 for each spin, with U = 1 eV on V: V, majority 0.97, 0.34, 0.31, 0.23 × 2 and minority 0.30 × 2, 0.18 × 2, 0.07.", "The electrons with a U may settle in several states, and this is the lowest that a search found in this cell.", "The band gap is indirect, from Γ to a point near k = (0.39, 0.39, 0). The least direct gap lies at a point near k = (0.36, 0.36, 0.5). Here k is in the reciprocal axes of the conventional cell."]}, "run_times": {"relaxation_and_ground_state": ["The learned potential PET-OMat, first guess at the structure, which DFT may not use (18 atoms): 8 s on 4 vCPUs (Intel Xeon).", "r²SCAN+U single point, 12 runs: from 9 s (18 atoms, 64 k-points, light settings) to 36 s (18 atoms, 216 k-points, spin-polarised) on 4 vCPUs (AMD EPYC), summing to 4.2 min.", "r²SCAN+U single point, 2 runs (spin-polarised): 15 s (36 atoms, 32 k-points, light settings) and 19 s (18 atoms, 216 k-points) on 16 vCPUs (AMD EPYC).", "r²SCAN+U search for the lowest filling of the orbitals, 2 runs (18 atoms, 18 k-points, spin-polarised, light settings): 16 to 50 s each on 4 vCPUs (AMD EPYC).", "r²SCAN+U relaxation (18 atoms, 75 k-points, spin-polarised, 6 steps): 14 s on 16 vCPUs (AMD EPYC).", "r²SCAN+U single point with band energies, 3 runs (18 atoms, 216 k-points, spin-polarised): from 20 s (bands at 40 k-points) to 27 s (bands at 88 k-points) on 16 vCPUs (AMD EPYC), summing to 67 s.", "Together these used 52 vCPU-minutes."]}}